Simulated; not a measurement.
{"capacitor": "A film of polar (Pca2₁) Hf₀.₅Zr₀.₅O₂ (001), 4 cation planes thick, at the polar bulk's lattice, between Ti-ended TiN(111) electrodes", "model": "It's a periodic stack at 0 K, which starts as one domain with abrupt, coherent interfaces, though the search may move their outermost anions. One slab of the electrode joins the film's top to the next image's bottom, which shorts the capacitor. The cell's area is 79.2 Å², each plane has 6 of the film's cations, and the electrodes are strained onto it. The alloy is one ordered arrangement, with the same composition in every layer, so its gap can differ from a random alloy's. Unless a change is named, the film starts stoichiometric, with each face ending in half of a plane of O, one for each outermost cation. Polarisation is counted from the cubic fluorite's, with every O kept between its two planes of cations.", "method": "Plane-wave PAW DFT in VASP 6.6.1 at 520 eV, with 2 irreducible k-points, Gaussian smearing of 0.15 eV and no spin. For each face the learned potential PET-MAD proposed structures, from a basin-hopping search of the registry and the outermost atoms' places, at one orientation of the electrode. Where it found several low ones, they were ranked by three DFT steps each, in a film of 6 cation planes whose middle was held as in the bulk. The whole stack's atoms and its third cell vector were then relaxed in r²SCAN+rVV10, with PET-MAD proposing the steps. Every other method is a single point on that structure. A barrier is the distance from the Fermi level to the film's band edge, extrapolated to its outermost cations along the straight line of the electrostatic potential at its middle's atoms, whose slope is the field. In a polar (001) fluorite that line is fitted with a tail from each face, which falls to 31% a plane, so its field is the one that the middle would have without the faces' distortions. r²SCAN+rVV10's edges are those of a crystal that repeats the film's middle, on a Γ-centred mesh and without spin–orbit coupling. Each other method's edges are those, moved by its difference from r²SCAN+rVV10 in the bulk. r²SCAN+rVV10, PBEsol, LDA and RPBE, whose gaps are too small, are each self-consistent in the whole stack. The values with HSE06's edges keep r²SCAN+rVV10's potential and Fermi level in the stack. The polarisation is the Berry phase of the crystal that repeats the middle, and the displacement field adds the electrons' response to the film's field, by PBEsol's optical permittivity. A layer's offset is null where it lacks a fifth or more of the bulk's anions. A contact is a pair within 1.2 times the sum of its covalent radii, and isn't a bond where anions lie between two metals.", "known_errors": "These ideal interfaces miss our marks against measured ones, which are rough, oxidised and full of defects. Our 52 barriers with HSE06's edges are a mean of 0.6 eV (28%) off, counting three that we couldn't calculate as wholly wrong, and their changes between electrodes 0.47 eV (94%), with 71% of signs right. In GaN the Fermi level always came out too near the valence band, by up to 1.2 eV. In our own tests, HSE06 in the whole stack differed from its edges alone by a mean of 0.15 eV, and by up to 0.7 (25%). An electrode twice as thick moved two stacks' barriers by up to 0.07 eV (3%), and Quantum ESPRESSO matched VASP's PBEsol barriers to a mean of 0.01 eV (under 1%). The barriers' changes on switching also miss our mark. Eight are a mean of 0.7 eV (130%) from measured ones, which is worse than guessing no change. SrRuO₃'s screening length on BaTiO₃ is 2.1 and 3.4 times two measured ones. An electrode twice as thick moved two stacks' changes by 0.05 eV (14 and 10%). Faces of nearly the same energy can have very different barriers, and the search can miss a lower one. Between HfO₂, Hf₀.₅Zr₀.₅O₂ and ZrO₂ on one electrode, beyond the usual shift between those films, 30% of the barriers differed by over 0.25 eV (14% of their mean), and the worst by 2.5 eV, which can reverse the change on switching. So such a difference may come from the face that was found, and not from the film or electrode.", "numerical_checks": "The relaxation took 16 DFT points, and left a largest force of 0.047 eV/Å. A single point with spin ended with moments of up to 0.28 µB, on Ti, and an energy 0.085 eV a cell lower.", "doubts": ["Some of these results are doubtful; see the notes after them."], "the_film's_bulk": {"lattice": "stress-free", "atoms_in_its_cell": 12, "that_cell's_r²SCAN+rVV10_edges_A": [5.245, 5.035, 5.057], "angles_deg": [90.0, 90.0, 90.0], "gaps_eV": {"r²SCAN+rVV10": 4.59, "PBEsol": 4.03, "LDA": 3.97, "RPBE": 4.14, "TASK": 5.33, "HSE06": 5.75}, "the_polar_phase's_r²SCAN+rVV10_polarisation_across_the_film_uC_per_cm2": 54.7, "its_PBEsol_optical_permittivity": 5.22}, "the_electrodes": {"crystal": "rock-salt TiN", "face": "Ti-ended TiN(111)", "r²SCAN+rVV10_bulk_a_b_c_A": [4.222, 4.222, 4.222], "principal_strains_to_fit_the_film_percent": [1.4, 1.2], "atomic_planes": 7, "atoms_in_its_first_plane": {"Ti": 10}}, "polarised_upwards": {"outcome": "Some of its layers became distorted. Its middle is no longer one crystal: its layers differ, or its cells side by side do, as in domains. So no barrier or polarisation is given.", "between_the_outermost_cation_planes_A": 7.32, "r²SCAN+rVV10_cation_planes_from_the_bottom": {"height_A": [0.0, 2.48, 5.0, 7.32], "cations'_offset_above_their_layer's_anions_A": [null, 0.2, 0.14, null], "that_offset_in_the_bulk_A": [0.29, 0.29, 0.29, 0.29], "states_at_the_Fermi_level_per_eV_and_cation": [0.24, 0.025, 0.045, 0.29], "nearest_phase_of_each_pair_of_neighbouring_layers": ["polar upwards", "polar upwards, but distorted", "distorted"], "cations'_mean_Bader_charge_e": [2.17, 2.64, 2.55, 2.0]}, "r²SCAN+rVV10_interfaces": {"bottom": {"outermost_cations_to_the_electrode's_first_plane_A": 2.74, "that_plane's_buckling_A": 0.19, "outermost_non-metals'_heights_beyond_those_cations_A": {"O": [1.36, 1.41, 1.41, 1.48, 1.6, 1.65]}, "contacts_from_the_film_to_the_electrode": [{"pair": "O–Ti", "per_nm2": 22.7, "shortest_and_mean_A": [2.07, 2.16]}, {"pair": "Zr–Ti", "per_nm2": 13.9, "shortest_and_mean_A": [2.85, 3.45]}, {"pair": "Hf–Ti", "per_nm2": 12.6, "shortest_and_mean_A": [2.88, 3.37]}], "the_film_is_reconstructed_here": "Its atoms under the outermost cations lie up to 0.8 Å from the bulk's sites.", "Bader_charge_of_the_electrode's_nearer_half_e_per_nm2": 5.99, "outermost_non-metals'_mean_Bader_charges_e": {"O": -1.41}, "search": "PET-MAD relaxed 192 structures, and DFT tried 4. In J/m² over the chosen one they had 0.05, 0.00, 0.08, 0.08 in r²SCAN+rVV10, roughly, and -0.01, 0.00, 0.02, 0.09 on PET-MAD."}, "top": {"outermost_cations_to_the_electrode's_first_plane_A": 2.65, "that_plane's_buckling_A": 0.21, "outermost_non-metals'_heights_beyond_those_cations_A": {"O": [1.24, 1.3, 1.3, 1.32, 1.46, 1.56]}, "contacts_from_the_film_to_the_electrode": [{"pair": "O–Ti", "per_nm2": 22.7, "shortest_and_mean_A": [2.08, 2.18]}, {"pair": "Hf–Ti", "per_nm2": 12.6, "shortest_and_mean_A": [2.87, 3.27]}, {"pair": "Zr–Ti", "per_nm2": 12.6, "shortest_and_mean_A": [2.87, 3.31]}], "the_film_is_reconstructed_here": "Its atoms under the outermost cations lie up to 0.9 Å from the bulk's sites.", "Bader_charge_of_the_electrode's_nearer_half_e_per_nm2": 5.87, "outermost_non-metals'_mean_Bader_charges_e": {"O": -1.42}, "search": "PET-MAD relaxed 192 structures, and DFT tried 4. In J/m² over the chosen one they had 0.00, 0.08, 0.08, 0.11 in r²SCAN+rVV10, roughly, and 0.00, 0.01, 0.04, 0.08 on PET-MAD."}}, "r²SCAN+rVV10_structure": {"formula": "O48Hf12Zr12Ti40N30", "cell_A": [[5.245, 0.0, 0.0], [0.005, 15.105, 0.0], [0.891, -7.606, 19.791]], "only_these_atoms_are_printed": "those from 0.7 Å inside the outermost cations' planes to 3.7 Å outside", "atoms_x_y_z_A": "Ti 3.39 12.03 -2.85; Ti 0.78 10.53 -2.81; Ti 0.72 13.55 -2.81; Ti 0.73 4.50 -2.76; Ti 3.25 15.02 -2.75; Ti 3.37 2.90 -2.74; Ti 3.34 5.98 -2.70; Ti 0.64 1.46 -2.70; Ti 3.30 9.03 -2.66; Ti 0.74 7.51 -2.65; O 1.67 12.07 -1.65; O 4.29 10.65 -1.60; O 1.43 14.96 -1.48; O 4.14 1.29 -1.41; O 4.10 13.56 -1.41; O 1.48 9.12 -1.36; Hf 5.09 14.97 -0.04; Zr 2.61 2.37 -0.04; Zr 2.58 7.50 -0.03; Hf 5.23 4.95 -0.02; Hf 5.20 9.80 0.03; Zr 2.61 12.49 0.10; O 0.91 1.41 0.66; Zr 2.21 15.02 7.15; Hf 5.12 2.49 7.27; Hf 5.20 7.17 7.32; Zr 2.56 4.80 7.32; Hf 5.10 12.19 7.37; Zr 2.56 9.94 7.47; O 3.43 2.89 8.55; O 0.84 1.21 8.62; O 0.78 10.62 8.62; O 3.42 11.87 8.64; O 0.75 13.46 8.78; O 3.33 14.96 8.87; Ti 4.24 4.41 9.85; Ti 1.59 5.97 9.88; Ti 1.71 2.90 9.89; Ti 4.27 10.43 9.94; Ti 4.20 1.39 9.98; Ti 1.54 9.01 9.98; Ti 4.19 7.44 9.99; Ti 1.65 11.96 10.01; Ti 4.21 13.46 10.04; Ti 1.58 14.97 10.06; N 5.10 5.93 11.00; N 5.14 2.90 11.01"}}, "notes_on_the_results": {"doubts": ["The film is too thin to have a bulk-like middle, so no barrier or field is given, and its polarisation is rough.", "In this stack, the film didn't keep its starting state throughout. Some of its layers became distorted. Its middle is no longer one crystal: its layers differ, or its cells side by side do, as in domains. So no barrier or polarisation is given."]}, "run_times": ["r²SCAN+rVV10 relaxation of the film's bulk crystal in VASP (12 atoms): 974 s on 32 vCPUs (AMD EPYC).", "r²SCAN+rVV10, PBEsol, LDA, RPBE, TASK band edges of the film's bulk crystal in VASP (12 atoms): 110 s on 32 vCPUs (AMD EPYC).", "HSE06 band edges of the film's bulk crystal in VASP (12 atoms): 2,856 s on 32 vCPUs (AMD EPYC).", "r²SCAN+rVV10 Berry phases and PBEsol optical permittivity of the film's bulk crystal in VASP (12 atoms): 1,084 s on 32 vCPUs (AMD EPYC).", "r²SCAN+rVV10 relaxation of an electrode's bulk crystal in VASP (8 atoms): 752 s on 16 vCPUs (AMD EPYC).", "search for an interface's structure with the learned potential PET-MAD, 2 runs (142 atoms): 795 to 835 s each on 32 vCPUs (AMD EPYC).", "first relaxation of a capacitor with the learned potential PET-MAD, 8 runs (142 to 178 atoms): 22 to 47 s each on 8 vCPUs (AMD EPYC).", "r²SCAN+rVV10 relaxation of a capacitor in VASP, with steps from PET-MAD, 9 runs (142 to 178 atoms): 3,070 to 5,087 s each on 32 vCPUs (AMD EPYC, Intel Xeon).", "r²SCAN+rVV10 single point of a capacitor in VASP, with Bader charges by critic2 (142 atoms): 917 s on 32 vCPUs (AMD EPYC).", "PBEsol, LDA, RPBE single points of a capacitor in VASP (142 atoms): 1,017 s on 32 vCPUs (Intel Xeon).", "PBEsol single point of a capacitor in VASP (142 atoms): 1,271 s on 32 vCPUs (AMD EPYC).", "r²SCAN+rVV10 single point of a capacitor with spin in VASP (142 atoms): 2,348 s on 32 vCPUs (AMD EPYC).", "TASK single point of a capacitor in VASP (142 atoms): 921 s on 32 vCPUs (AMD EPYC).", "r²SCAN+rVV10 band edges and Berry phase of a crystal that repeats the film's middle in VASP (12 atoms): 118 s on 32 vCPUs (AMD EPYC)."]}